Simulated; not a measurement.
{"material": "Ti₃Ir on diamond(001)", "family": "contacts to diamond", "design": {"semiconductor": "diamond", "face": "(001)", "contact": "Ti3Ir", "termination": null}, "name": "Ti₃Ir on diamond(001)", "semiconductor": "diamond", "semiconductor_face": "(001)", "contact": "Ti3Ir", "contact_structure": "relaxed from COD 1537950", "contact_space_group": "Pm-3n", "spin": "none, so any magnetic order is left out", "terminating_element": null, "segregated_element": null, "method": "Periodic cells of alternating semiconductor and contact, each with two interfaces and its own orientation of the contact, which takes the strain. The learned potential PET-MAD chose each cell's endings and arrangement. Our DFT code then relaxed all but the semiconductor's middle in r²SCAN (PAW, 480 eV). A barrier joins r²SCAN's Fermi level to the bulk's HSE06 band edges through the electrostatic potential in that middle, with spin–orbit coupling in the valence edge. It and the interface energy are means of the cell's two interfaces. The interface energy is against the bulk semiconductor and the strained contact, whose strain energy is the learned potential's, at the chemical potentials given, which are in the middle of any range that is left free, and against the pure element for any added atoms. That with no reservoir has each cell at the potentials that favour it least, of those that the two crystals allow. A relaxation has settled once its forces are under 0.12 eV/Å and the next step promises under 0.03 eV, or once they are under 0.35 eV/Å and two steps have gained under 0.03 eV.", "check_against_measurements": {"summary": "This method failed its comparison with measurements on such contacts. Against published hole barriers of 38 contacts on bare or terminated diamond, it was 0.62 eV off (root mean square), and 0.31 eV too high on average. The difference between two contacts or terminations was 0.66 eV off, which ties with the 0.67 eV of predicting none. Compounds and interface energies are unchecked. That comparison came before terminated faces were made to keep their order, and a rerun of most of those cases was no better. The calculated gap is 5.30 eV, against a measured 5.47 (as quoted by Baumann and Nemanich, Journal of Applied Physics 83, 2072, 1998). So these values are this method's, and aren't known to be a real contact's.", "properties": {}}, "notes": ["with one cell, the barrier is that of the arrangement found, and another search could give a different one", "every interface is clean and at 0 K; the search lets the outer 3 to 4 Å of each crystal mix, which for a reactive metal can take up most or all of the contact, as that may be only 11 Å thick", "the search is short and can miss the lowest arrangement, and the barriers have no image lowering or band bending", "the k-mesh is shifted to leave out the zone's centre, so states at a band's very edge aren't sampled; a negative barrier means that the Fermi level lies in the band, and its size is rough", "VASP supplied the band edges' small steps from the k-mesh to the true extrema, and the spin–orbit shift"], "electron_barrier_eV": 3.3, "hole_barrier_eV": 1.99, "hse06_band_gap_eV": 5.3, "interface_energy_J_per_m2": 2.77, "interface_energy_with_no_reservoir_J_per_m2": 2.9, "values_are": "means over the cells", "cells_without_a_result": 0, "barrier_standard_error_eV": 0.14, "barrier_standard_error_is": "from the 0.14 eV by which such a contact's cells usually scatter", "chemical_potentials_against_the_elements_eV": {"C": 0.0, "Ti": -0.41, "Ir": -1.24}, "cells": [{"contact_face": "(100)", "contact_strains_percent": [0.8, 0.8], "area_angstrom2": 25.4, "formula": "C80Ir7Ti20", "electron_barrier_eV": 3.3, "hole_barrier_eV": 1.99, "interface_energy_J_per_m2": 2.77, "k_mesh": [6, 6, 1], "largest_force_eV_per_angstrom": 0.223, "relaxation_settled": true, "thickest_mixed_layer_angstrom": 0.0, "contact_atoms": 27, "contact_atoms_over_3.6_angstrom_from_the_semiconductors": 19, "structure_from_the_learned_potential": {"lattice_angstrom": [[5.035, 0.0, 0.0], [0.0, 5.035, 0.0], [0.0, -1.27, 34.383]], "species": ["Ti", "Ti", "Ir", "Ti", "Ir", "Ti", "Ti", "C", "C", "C", "C", "C", "C", "C", "C", "C", "C", "C", "C", "C", "C", "C", "C", "C", "C", "C", "C", "C", "C", "C", "C", "C", "C", "C", "C", "C", "C", "C", "C", "C", "C", "C", "C", "C", "C", "C", "C", "C", "C", "C", "C", "C", "C", "C", "C", "C", "C", "C", "C", "C", "C", "C", "C", "C", "C", "C", "C", "C", "C", "C", "C", "C", "C", "C", "C", "C", "C", "C", "C", "C", "C", "C", "C", "C", "C", "C", "C", "Ti", "Ti", "Ir", "Ti", "Ir", "Ti", "Ti", "Ti", "Ir", "Ti", "Ti", "Ti", "Ir", "Ti", "Ti", "Ti", "Ir", "Ti", "Ti", "Ti"], "cartesian_positions_angstrom": [[3.781, 0.061, -11.852], [3.781, 2.472, -11.856], [1.266, 1.263, -11.767], [1.264, 3.78, -9.987], [3.782, 3.782, -9.626], [2.528, 1.264, -9.29], [5.031, 1.265, -9.286], [1.258, 4.914, -8.018], [1.269, 2.646, -8.022], [3.778, 2.559, -7.973], [3.776, 5.005, -7.969], [2.515, 2.528, -7.144], [0.017, 2.529, -7.147], [0.007, 5.032, -7.146], [2.507, 5.029, -7.146], [0.011, 1.262, -6.229], [2.507, 1.265, -6.232], [0.001, 3.78, -6.209], [2.524, 3.778, -6.213], [3.776, 1.258, -5.348], [1.255, 1.265, -5.337], [3.782, 3.775, -5.342], [1.265, 3.78, -5.339], [3.773, -0.001, -4.45], [1.263, 0.005, -4.453], [1.26, 2.525, -4.449], [3.775, 2.515, -4.452], [2.518, 2.518, -3.561], [2.518, 0.0, -3.561], [0.0, 2.518, -3.561], [0.0, 0.0, -3.561], [2.518, 3.777, -2.67], [2.518, 1.259, -2.67], [0.0, 3.777, -2.67], [0.0, 1.259, -2.67], [3.777, 1.259, -1.78], [3.777, 3.777, -1.78], [1.259, 1.259, -1.78], [1.259, 3.777, -1.78], [3.777, 2.518, -0.89], [3.777, 5.036, -0.89], [1.259, 2.518, -0.89], [1.259, 5.036, -0.89], [0.0, 0.0, 0.0], [0.0, 2.518, 0.0], [2.518, 0.0, 0.0], [2.518, 2.518, 0.0], [0.0, 1.259, 0.89], [0.0, 3.777, 0.89], [2.518, 1.259, 0.89], [2.518, 3.777, 0.89], [1.259, 3.777, 1.78], [1.259, 1.259, 1.78], [3.777, 3.777, 1.78], [3.777, 1.259, 1.78], [1.259, 0.0, 2.67], [1.259, 2.518, 2.67], [3.777, 0.0, 2.67], [3.777, 2.518, 2.67], [2.518, 2.518, 3.561], [2.518, 0.0, 3.561], [5.036, 2.518, 3.561], [5.036, 0.0, 3.561], [2.516, 3.773, 4.443], [5.037, 1.254, 4.445], [5.037, 3.781, 4.447], [2.518, 1.262, 4.443], [1.259, 3.781, 5.331], [1.258, 1.259, 5.329], [3.779, 1.253, 5.333], [3.775, 3.774, 5.335], [1.254, 2.519, 6.217], [1.263, 5.037, 6.223], [3.777, 2.512, 6.225], [3.773, -0.003, 6.236], [2.516, 2.519, 7.097], [5.032, 2.518, 7.094], [5.046, 5.035, 7.112], [2.508, 0.003, 7.113], [5.045, 1.271, 8.019], [2.507, 1.266, 8.031], [2.509, 3.773, 8.028], [5.041, 3.762, 8.021], [3.779, 3.741, 8.852], [3.781, 1.299, 8.852], [1.254, 1.388, 8.899], [1.255, 3.654, 8.898], [5.03, 0.004, 10.171], [2.528, 0.003, 10.173], [3.778, 2.522, 10.51], [1.261, 2.52, 10.869], [1.262, 0.001, 12.654], [3.775, 1.21, 12.737], [3.776, 3.832, 12.737], [1.258, 2.515, 13.83], [3.783, 2.515, 15.134], [2.511, -0.003, 15.173], [5.05, -0.002, 15.172], [1.263, 2.515, 16.394], [1.266, -0.005, 17.633], [3.78, 1.257, 17.634], [3.78, 3.769, 17.633], [1.263, 2.51, 18.878], [3.784, 2.51, 20.131], [2.514, -0.008, 20.094], [5.053, -0.008, 20.096], [1.265, 2.51, 21.438]]}, "structure_relaxed_in_r2scan": {"lattice_angstrom": [[5.035, 0.0, 0.0], [0.0, 5.035, 0.0], [0.002, -1.264, 34.249]], "species": ["Ti", "Ti", "Ir", "Ti", "Ir", "Ti", "Ti", "C", "C", "C", "C", "C", "C", "C", "C", "C", "C", "C", "C", "C", "C", "C", "C", "C", "C", "C", "C", "C", "C", "C", "C", "C", "C", "C", "C", "C", "C", "C", "C", "C", "C", "C", "C", "C", "C", "C", "C", "C", "C", "C", "C", "C", "C", "C", "C", "C", "C", "C", "C", "C", "C", "C", "C", "C", "C", "C", "C", "C", "C", "C", "C", "C", "C", "C", "C", "C", "C", "C", "C", "C", "C", "C", "C", "C", "C", "C", "C", "Ti", "Ti", "Ir", "Ti", "Ir", "Ti", "Ti", "Ti", "Ir", "Ti", "Ti", "Ti", "Ir", "Ti", "Ti", "Ti", "Ir", "Ti", "Ti", "Ti"], "cartesian_positions_angstrom": [[3.779, 0.088, -11.847], [3.779, 2.426, -11.848], [1.261, 1.257, -11.719], [1.26, 3.775, -9.909], [3.778, 3.774, -9.665], [2.54, 1.257, -9.256], [5.015, 1.257, -9.254], [1.257, 4.932, -8.021], [1.262, 2.616, -8.022], [3.778, 2.541, -8.002], [3.778, 5.008, -8.0], [2.515, 2.524, -7.149], [0.008, 2.525, -7.151], [0.006, 5.029, -7.146], [2.511, 5.029, -7.148], [0.01, 1.259, -6.233], [2.511, 1.261, -6.231], [-0.001, 3.776, -6.227], [2.523, 3.776, -6.227], [3.779, 1.259, -5.349], [1.26, 1.261, -5.342], [3.78, 3.776, -5.345], [1.261, 3.778, -5.349], [3.776, -0.0, -4.452], [1.259, 0.002, -4.451], [1.259, 2.52, -4.45], [3.777, 2.517, -4.451], [2.518, 2.518, -3.561], [2.518, 0.0, -3.561], [0.0, 2.518, -3.561], [0.0, 0.0, -3.561], [2.518, 3.777, -2.67], [2.518, 1.259, -2.67], [0.0, 3.777, -2.67], [0.0, 1.259, -2.67], [3.777, 1.259, -1.78], [3.777, 3.777, -1.78], [1.259, 1.259, -1.78], [1.259, 3.777, -1.78], [3.777, 2.518, -0.89], [3.777, 5.036, -0.89], [1.259, 2.518, -0.89], [1.259, 5.036, -0.89], [0.0, 0.0, 0.0], [0.0, 2.518, 0.0], [2.518, 0.0, 0.0], [2.518, 2.518, 0.0], [0.0, 1.259, 0.89], [0.0, 3.777, 0.89], [2.518, 1.259, 0.89], [2.518, 3.777, 0.89], [1.259, 3.777, 1.78], [1.259, 1.259, 1.78], [3.777, 3.777, 1.78], [3.777, 1.259, 1.78], [1.259, 0.0, 2.67], [1.259, 2.518, 2.67], [3.777, 0.0, 2.67], [3.777, 2.518, 2.67], [2.518, 2.518, 3.561], [2.518, 0.0, 3.561], [5.036, 2.518, 3.561], [5.036, 0.0, 3.561], [2.515, 3.778, 4.45], [5.035, 1.26, 4.455], [5.035, 3.776, 4.458], [2.515, 1.257, 4.454], [1.262, 3.778, 5.341], [1.257, 1.264, 5.342], [3.775, 1.255, 5.342], [3.771, 3.78, 5.346], [1.26, 2.522, 6.239], [1.257, 5.038, 6.228], [3.77, 2.515, 6.234], [3.774, 0.001, 6.245], [2.519, 2.518, 7.118], [5.029, 2.52, 7.113], [5.045, 5.035, 7.12], [2.503, 0.003, 7.123], [5.044, 1.265, 8.036], [2.512, 1.268, 8.04], [2.514, 3.772, 8.037], [5.04, 3.771, 8.039], [3.776, 3.753, 8.893], [3.778, 1.286, 8.891], [1.259, 1.363, 8.914], [1.26, 3.679, 8.912], [5.015, 0.002, 10.143], [2.54, 0.002, 10.148], [3.778, 2.519, 10.556], [1.259, 2.52, 10.802], [1.261, 0.001, 12.611], [3.779, 1.17, 12.74], [3.779, 3.867, 12.74], [1.262, 2.518, 13.738], [3.781, 2.518, 15.086], [2.517, 0.001, 15.141], [5.045, 0.001, 15.139], [1.265, 2.519, 16.302], [1.264, -0.004, 17.572], [3.783, 1.26, 17.575], [3.783, 3.768, 17.569], [1.265, 2.509, 18.841], [3.782, 2.51, 20.057], [2.518, -0.009, 20.002], [5.046, -0.009, 20.003], [1.263, 2.51, 21.406]]}}], "notes_on_the_results": {"notes": ["the search could add or remove atoms at the chemical potentials given, as if from a reservoir, and the interface energy includes what that gained; had the two crystals been their only source, with pure elements left over, the same cells would give 2.90 J/m², or less if those elements reacted in turn"]}, "run_times": ["structure search with the learned potential PET-MAD (107 atoms): 1,002 s on 16 vCPUs (AMD EPYC).", "r²SCAN relaxation in our DFT code (107 atoms): 177 s on 16 vCPUs (AMD EPYC).", "r²SCAN single point in our DFT code (107 atoms): 171 s on 16 vCPUs (AMD EPYC)."]}